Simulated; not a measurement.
{"title": "A matched pair for the selective deposition of Ru: Ru(EtCp)(dmpd), with Hacac as the inhibitor, on Cu(111) and on SiOCH", "precursor": "Ru(EtCp)(dmpd) [(2,4-dimethylpentadienyl)(ethylcyclopentadienyl)ruthenium]", "inhibitor": "Hacac [acetylacetone (enol)]", "co-reactant": "H₂ [hydrogen]", "series": ["Selective deposition: each precursor, after Hacac [acetylacetone (enol)], on two surfaces. The first is bare Cu(111), and the second is methylated amorphous SiO₂ (a model of SiOCH), with 2.8 Si–CH₃ and 1.4 OH per nm²", "Selective deposition: Ru(EtCp)(dmpd) [(2,4-dimethylpentadienyl)(ethylcyclopentadienyl)ruthenium], after each inhibitor, on two surfaces. The first is bare Cu(111), and the second is methylated amorphous SiO₂ (a model of SiOCH), with 2.8 Si–CH₃ and 1.4 OH per nm²"], "method": "Plane-wave PAW DFT, on periodic slabs. Learned potentials quenched any glass and proposed the poses and paths, and r²SCAN+rVV10 refined the lowest, so it gives the structures, bond lengths and charges. The other functionals' energies are single points on those structures, with hybrids only where the slab has a gap. A lower pose or path may exist, and only a few sorts of first reaction were searched. On a layer those were up to three sorts at what is left of the surface, and one attack on the inhibitor.", "known_errors": "Such calculations failed our test of whether they predict a measured selectivity. A kinetic rule, which we fixed beforehand, turned their energies into a call of growth on one surface, on the other, or with no selectivity. It was right for 22 of 50 published cases (44%), where always saying “no selectivity” is right for 25. Of the 25 selective cases it got 6 and had 3 backwards, and it called 9 of the other 25 selective. Where all the functionals agreed it was right for 19 of 38. On 24 further cases it got 11, as does that same guess. This tests the slabs, the energies and that rule together, and says nothing of any one energy's accuracy. The simpler comparisons of rates that are given here weren't tested themselves, and neither they nor the methods' agreement should be read as a forecast of whether or where a film grows. Each surface is one small, ideal patch, which is taken to stay as it is. A rate is that of the most reactive site that was found, however scarce, so a face with few such sites can seem as reactive as one with many. Steps, grain boundaries, dirt, later reactions, the precursor's decomposition in the gas and the growth of nuclei are left out, so a ratio of first steps' rates isn't a film's selectivity. This method's transition states missed our check against measurements: r²SCAN+rVV10 put 18 of 19, mostly of small molecules on silicon and metals, lower against the gas than experiments do, and was off by 0.38 eV on average (76% of their mean size, or 3.7 decades in a rate at 250 °C), and rev-vdW-DF2 by 0.30 eV (59%). A second check judged r²SCAN+rVV10's mean errors by pass marks that we fixed beforehand. Its measurements are mostly of small molecules, and its desorptions mostly of weakly bound ones, near 200 K. The 55 free-energy barriers to desorption from metals were 22% off, mostly too high, which passes, but is no better than guessing one value for all (rev-vdW-DF2 was 30% off, mostly too low, and misses). Without Au and Ag r²SCAN+rVV10's error is 32%, which would miss. The 31 on bare oxides and graphite were 18% off, which passes (rev-vdW-DF2 was 29% off, and misses). The 20 prefactors of desorption were 1.5 decades off, mostly too high, which only just passes, but is no better than guessing one value for all. The 16 free-energy barriers to a first reaction on metals were 26% off, mostly too low, which misses (rev-vdW-DF2 was 26% off, mostly too low, and misses). The 14 free-energy barriers to a layer's decomposition on metals were 51% off, mostly too high, which misses, and is no better than guessing one value for all (rev-vdW-DF2 was 50% off, and misses). The worst was four times too high, in a perfect layer that left its fragments no free site, and 3 more layers gave no value. The 10 chances that a precursor reacts at a collision were 4.2 decades off, too high in 8, which misses, and is no better than guessing one value for all (rev-vdW-DF2 was 4.0 decades off, too high in 8, and misses). About half of those references are our estimates from the dose that saturates a face, whereas the calculation is for its best site. The 12 chances that H₂ or CH₄ reacts at a collision with a metal were 1.6 decades off, too high in 12, which passes (rev-vdW-DF2 was 1.0 decades off, too high in 10, and passes). The 43 full layers' densities were 27% off, which misses. On metals the outcome was right for 42 of 43 molecules that react on heating, and 18 of 27 that leave whole, which misses. Another 5 of its slowest cases hadn't ended. No rate was checked for a precursor of Mo, Ru or Hf, on a native oxide, or for any precursor on a layer. The SiOCH slab may not be in its lowest form. ", "definitions": "Energies are electronic ones, in eV, with no zero-point term. A binding energy, a top and a reaction energy count from the surface and the molecule apart, and are negative where they lie lower. A reaction's top is its highest saddle, or what stands in for one, and its products may lie higher still. Its barrier is that top above the whole molecule's bound state, as it's given. No barrier was searched between that state and the gas or a path's start, so the desorption barrier is taken as the binding's size. A reaction's values are those of the site where its path was followed, and its product may lie lower at another. A table of the fastest reaction's rates takes each method's own fastest at each temperature. But on a layer each reaction's way in from the gas was followed too, and gives the top where it's the harder step. A layer's loss counts from the intact layer, with any co-reactant apart. It's that of one of the better-held molecules, so a weaker one may go sooner, and the last ones later. A method that has no value for it is given r²SCAN+rVV10's in the fates. Those and the uptakes are a freshly dosed layer's, before any co-reactant. A star marks what is bound to the surface, and ·H a molecule or ligand that has taken up a hydrogen.", "rates": {"about": "Rates are by transition-state theory, from each named method's energies on r²SCAN+rVV10's structures, with a value for each temperature. The spread is the range of the methods' logarithms. rev-vdW-DF2 and optB88-vdW are close kin, so their agreement shows little. Gases are ideal, with their translation, rigid rotation, symmetry number and spin. Calculated vibrations are r²SCAN+rVV10's harmonic ones, of the whole molecule and of the surface's light atoms that it engages. A small imaginary one counts as real, and any under 50 cm⁻¹ is raised to that. Estimated vibrations come from a rule of ours, which turns a gas's rigid motions into soft vibrations and is fitted to calculated ones, so their prefactors are only typical ones. On 919 calculated states, most of them outside that fit, it misses the free energy's thermal part by 12% on average (about 13-fold in a rate at 280 °C), and by far more with bulky ligands, so it's shifted to match a like calculated state where there is one. For a bulky precursor that is bonded or reacting on an insulator's layer, that shift instead comes from fits of ours to how tightly its structure is held, made on about 4,000 calculated states. With each face left out in turn, they miss those states' thermal part by 5% on average (about threefold in a rate at 250 °C). They're less sure in the most crowded states, and at a top that is no saddle. On a conductor's layer the same fits are used, and are less sure, since they were made on insulators. They're corrected there by half of their mean miss on the clean face, for that precursor or else for others. Every site is taken to cover 0.2 nm², to match the calculated one, to ignore its neighbours and to trap each molecule that strikes it while it's empty. Desorption follows from that by detailed balance. “At once” marks a constant over kT/h, about 10¹³ s⁻¹, where this theory fails and no spread is given. A reaction's rate is how fast an unreacted site is converted for good, if that were its only reaction. A product can fall back until its by-product leaves, or until a further step uses it up, which is assumed to take a second. Only the time that a site spends unreacted is counted, so a rate can exceed that step's. A layer's group that leaves as a molecule counts as lost only once it's in the gas. An H atom that splits off an arriving molecule on a metal is assumed not to return. The rate includes the wait for a molecule, so it can't exceed the collisions, and methods that all reach that limit may still differ on the barrier. Tunnelling, other conformers and a weakly bound molecule's free gliding are left out, so the spread isn't the whole error. These are single steps on an ideal face, and not rates of growth.", "celsius": [150, 250, 350], "pressures_Pa": {"precursor": 10, "inhibitor": 100, "co-reactant": 100}}, "surfaces": {"Cu(111)": {"is": "bare Cu(111)", "work_function_eV": {"r²SCAN+rVV10": 4.93}}, "SiOCH": {"is": "methylated amorphous SiO₂ (a model of SiOCH), with 2.8 Si–CH₃ and 1.4 OH per nm²", "note": "This is one patch of 1.5 nm² of one glass, whose sites differ from each other and from other patches'. It has strained small rings, and hollows about 5 Å deep. Its methyls are all on top, where a real low-k film also has them inside, and often pores.", "slab's_band_edges_from_the_vacuum_eV": {"r²SCAN+rVV10": {"highest_filled": -7.73, "lowest_empty": -1.43}, "HSE06-D3(BJ)": {"highest_filled": -8.57, "lowest_empty": -1.24}}}}, "precursor_on_the_clean_surfaces": {"Cu(111)": {"cell": "0.88 nm², 64 atoms before the gas, 4×4 k-points and 510 eV", "doubts": ["Some of these results are doubtful; see the notes after them."], "whole_molecule": {"shortest_distances_Å": {"its H to the face's Cu": 2.24}, "bader_charge_of_the_bound_molecule_e": -0.02, "binding_energy_eV": {"r²SCAN+rVV10": -1.16, "rev-vdW-DF2": -0.9, "optB88-vdW": -1.16, "spread": "0.26 eV (22%)"}, "vibrations": "calculated", "desorption": {"log10_prefactor_per_second_at_250_C": 17.4, "log10_rate_constant_per_second": {"r²SCAN+rVV10": [4.2, 6.8, 8.4], "rev-vdW-DF2": [7.2, 9.2, 10.5], "optB88-vdW": [4.2, 6.7, 8.4], "spread": [3.0, 2.5, 2.1]}}}, "fastest_reaction_by_r²SCAN+rVV10_at_250_C": {"equation": "Ru(EtCp)(dmpd) → C₁₄H₁₉Ru* + H*, by C–H scission", "doubts": ["Some of these results are doubtful; see the notes after them."], "sort": "scission of one of its C–H bonds", "lengths_at_its_top_Å": {"C–H, parting": 1.62}, "bader_charge_of_the_gas's_atoms_at_its_end_e": -0.64, "barrier_eV": {"r²SCAN+rVV10": 1.08, "rev-vdW-DF2": 1.23, "optB88-vdW": 1.34, "spread": "0.26 eV (24%)"}, "top_eV": {"r²SCAN+rVV10": -0.08, "rev-vdW-DF2": 0.33, "optB88-vdW": 0.19, "spread": "0.41 eV"}, "reaction_energy_eV": {"r²SCAN+rVV10": -1.04, "rev-vdW-DF2": -0.49, "optB88-vdW": -0.63, "spread": "0.55 eV (53%)"}, "vibrations": "calculated", "log10_prefactor_per_second_at_250_C": 12.5, "notes_on_the_results": {"doubts": ["By r²SCAN+rVV10 at 250 °C its H could return within a second, so its rate holds only if that H is carried off.", "On its path the molecule comes near its periodic image, so the values include that contact."]}}, "log10_rate_of_the_fastest_reaction_per_site_per_second": {"r²SCAN+rVV10": [1.3, 1.0, 0.7], "rev-vdW-DF2": [-3.3, -2.9, -2.6], "optB88-vdW": [-1.9, -1.5, -1.4], "spread": [4.6, 3.9, 3.3]}, "other_reactions": [{"equation": "Ru(EtCp)(dmpd) → Ru(dmpd)* + EtCp*", "doubts": ["Some of these results are doubtful; see the notes after them."], "r²SCAN+rVV10": {"top_eV": 0.02, "reaction_energy_eV": -0.92}, "notes_on_the_results": {"doubts": ["At 250 °C its product mostly falls back.", "One of its bonds parts where no saddle was located, so its saddle is that of another stage.", "On its path the molecule comes near its periodic image, so the values include that contact."]}}, {"equation": "Ru(EtCp)(dmpd) → Ru(EtCp)* + dmpd*", "doubts": ["Some of these results are doubtful; see the notes after them."], "r²SCAN+rVV10": {"top_eV": 0.22, "reaction_energy_eV": -0.26}, "notes_on_the_results": {"doubts": ["At 250 °C its product mostly falls back.", "A stretch of its way has no located saddle, and a higher one may lie there.", "One of its bonds parts where no saddle was located, so its saddle is that of another stage.", "On its path the molecule comes near its periodic image, so the values include that contact.", "Its reaction energy is that of a lower form of the product, to which no way was calculated."]}}], "notes_on_the_results": {"doubts": ["The bound molecule comes within 2.6 Å of its periodic image, so its energy includes that contact."]}}}, "inhibitor_on_the_clean_surfaces": {"Cu(111)": {"cell": "0.88 nm², 64 atoms before the gas, 4×4 k-points and 540 eV", "whole_molecule": {"shortest_distances_Å": {"its O to the face's Cu": 2.33}, "bader_charge_of_the_bound_molecule_e": -0.06, "binding_energy_eV": {"r²SCAN+rVV10": -0.81, "rev-vdW-DF2": -0.54, "optB88-vdW": -0.69, "spread": "0.27 eV (33%)"}, "vibrations": "calculated", "desorption": {"log10_prefactor_per_second_at_250_C": 16.5, "log10_rate_constant_per_second": {"r²SCAN+rVV10": [7.9, 9.5, 10.6], "rev-vdW-DF2": [11.1, 12.2, 12.8], "optB88-vdW": [9.3, 10.7, 11.6], "spread": [3.2, 2.7, 2.2]}}}, "fastest_reaction_by_r²SCAN+rVV10_at_250_C": {"equation": "Hacac → acac* + H*, by O–H scission", "doubts": ["Some of these results are doubtful; see the notes after them."], "sort": "scission of its O–H bond", "lengths_at_its_top_Å": {"O–H, parting": 1.39}, "bader_charge_of_the_gas's_atoms_at_its_end_e": -1.04, "barrier_eV": {"r²SCAN+rVV10": 1.0, "rev-vdW-DF2": 1.08, "optB88-vdW": 1.11, "spread": "0.11 eV (11%)"}, "top_eV": {"r²SCAN+rVV10": 0.19, "rev-vdW-DF2": 0.54, "optB88-vdW": 0.42, "spread": "0.35 eV (184%)"}, "reaction_energy_eV": {"r²SCAN+rVV10": -1.01, "rev-vdW-DF2": -0.4, "optB88-vdW": -0.54, "spread": "0.61 eV (60%)"}, "vibrations": "calculated", "log10_prefactor_per_second_at_250_C": 12.7, "notes_on_the_results": {"doubts": ["By r²SCAN+rVV10 at 250 °C its H could return within a second, so its rate holds only if that H is carried off.", "Its reaction energy is that of a lower form of the product, to which no way was calculated."]}}, "log10_rate_of_the_fastest_reaction_per_site_per_second": {"r²SCAN+rVV10": [0.5, 0.6, 0.8], "rev-vdW-DF2": [-3.7, -2.8, -2.1], "optB88-vdW": [-2.2, -1.6, -1.1], "spread": [4.2, 3.4, 2.9]}, "other_reactions": [{"equation": "Hacac → C₅H₇O₂* + H*, by C–H scission", "r²SCAN+rVV10": {"top_eV": 0.07, "reaction_energy_eV": -0.78}}]}, "SiOCH": {"cell": "1.45 nm², 109 atoms before the gas, 1×1 k-points and 540 eV", "whole_molecule": {"shortest_distances_Å": {"its O to the face's H": 1.67}, "bader_charge_of_the_bound_molecule_e": 0.04, "binding_energy_eV": {"r²SCAN+rVV10": -0.84, "rev-vdW-DF2": -0.79, "optB88-vdW": -1.01, "HSE06-D3(BJ)": -0.89, "ωB97M-V": -0.87, "spread": "0.22 eV (26%)"}, "vibrations": "calculated", "desorption": {"log10_prefactor_per_second_at_250_C": 17.5, "log10_rate_constant_per_second": {"r²SCAN+rVV10": [8.8, 10.5, 11.6], "rev-vdW-DF2": [9.4, 11.0, 12.0], "optB88-vdW": [6.8, 8.9, 10.3], "HSE06-D3(BJ)": [8.2, 10.0, 11.2], "ωB97M-V": [8.5, 10.2, 11.4], "spread": [2.6, 2.1, 1.7]}}}, "fastest_reaction_by_r²SCAN+rVV10_at_250_C": {"equation": "OH* + Hacac → acac* + H₂O", "doubts": ["Its top is the highest structure on the lowest way through all that DFT's search calculated, and may be no true saddle.", "Some of these results are doubtful; see the notes after them."], "sort": "condensation of its O–H with the face's O–H group", "lengths_at_its_top_Å": {"O–H, parting": 2.33, "Si–O, parting": 2.37, "H–O, forming": 0.98, "Si–O, forming": 1.65}, "barrier_eV": {"r²SCAN+rVV10": 1.14, "rev-vdW-DF2": 1.24, "optB88-vdW": 1.19, "HSE06-D3(BJ)": 1.22, "ωB97M-V": 1.07, "spread": "0.17 eV (15%)"}, "top_eV": {"r²SCAN+rVV10": 0.29, "rev-vdW-DF2": 0.45, "optB88-vdW": 0.18, "HSE06-D3(BJ)": 0.33, "ωB97M-V": 0.2, "spread": "0.27 eV (93%)"}, "reaction_energy_with_the_by_product_in_the_gas_eV": {"r²SCAN+rVV10": 0.31, "rev-vdW-DF2": 0.36, "optB88-vdW": 0.1, "HSE06-D3(BJ)": 0.22, "ωB97M-V": 0.09, "spread": "0.27 eV (87%)"}, "the_same_with_the_product_settled_to_a_lower_form_which_the_rates_do_not_use_eV": {"r²SCAN+rVV10": 0.0, "rev-vdW-DF2": 0.05, "optB88-vdW": -0.13, "HSE06-D3(BJ)": -0.03, "ωB97M-V": -0.12, "spread": "0.18 eV"}, "desorption_barrier_of_the_by_product_eV": {"r²SCAN+rVV10": 0.28, "rev-vdW-DF2": 0.21, "optB88-vdW": 0.26, "HSE06-D3(BJ)": 0.23, "ωB97M-V": 0.26, "spread": "0.07 eV (25%)"}, "vibrations": "calculated", "log10_prefactor_per_second_at_250_C": 11.7, "notes_on_the_results": {"doubts": ["An approximate top stands in for its transition state, so its rate is rough."]}}, "log10_rate_of_the_fastest_reaction_per_site_per_second": {"r²SCAN+rVV10": [-5.6, -4.7, -4.0], "rev-vdW-DF2": [-7.5, -6.2, -5.3], "optB88-vdW": [-4.3, -3.6, -3.1], "HSE06-D3(BJ)": [-6.1, -5.0, -4.3], "ωB97M-V": [-4.4, -3.7, -3.2], "spread": [3.2, 2.6, 2.2]}, "other_reactions": [{"equation": "Hacac → acac* + H*, by O–H scission, opening one of the face's Si–O bonds", "r²SCAN+rVV10": {"top_eV": 0.83, "reaction_energy_eV": -1.02}, "notes_on_the_results": {"doubts": ["A path with a saddle 0.10 eV lower was passed over, for its poorer product or its other stages."]}}]}}, "inhibitor_layers": {"Cu(111)": {"form": "a layer of C₅H₇O₂ from Hacac, held by O–Cu bonds (Hacac → C₅H₇O₂* + ½ H₂)", "molecules_in_the_cell": 4, "molecules_per_nm2": 2.7, "height_Å": 4.5, "bonds_to_the_face": {"O–Cu": {"for_each_molecule": 3.8, "mean_Å": 2.13}}, "share_of_the_face_hidden_from_above": 0.86, "widest_opening_from_above_Å": 1.4, "widest_opening_with_one_missing_Å": 4.9, "energy_of_adding_the_first_eV": {"r²SCAN+rVV10": -0.77, "rev-vdW-DF2": -0.24, "optB88-vdW": -0.4, "spread": "0.53 eV (69%)"}, "loss_by_H₂": {"equation": "C₅H₇O₂* + H₂ → Hacac + H*", "top_eV": {"r²SCAN+rVV10": 0.47, "rev-vdW-DF2": 0.52, "optB88-vdW": 0.58, "spread": "0.11 eV (23%)"}, "reaction_energy_with_the_by_product_in_the_gas_eV": {"r²SCAN+rVV10": 0.6, "rev-vdW-DF2": 0.32, "optB88-vdW": 0.67, "spread": "0.35 eV (58%)"}, "vibrations": "calculated", "log10_rate_per_molecule_per_second": {"r²SCAN+rVV10": [-2.1, -1.0, -0.3], "rev-vdW-DF2": [-2.7, -1.5, -0.7], "optB88-vdW": [-3.4, -2.1, -1.2], "spread": [1.3, 1.1, 0.9]}, "notes_on_the_results": {"doubts": ["This is of H₂'s binding. No bound state of the whole molecule was found."]}}}, "SiOCH": {"form": "a layer of C₅H₇O₂ from Hacac, held by O–Si bonds, in place of some of the face's OH (Hacac + OH* → C₅H₇O₂* + H₂O)", "doubts": ["Some of these results are doubtful; see the notes after them."], "molecules_in_the_cell": 1, "molecules_per_nm2": 0.7, "height_Å": 2.1, "bonds_to_the_face": {"O–Si": {"for_each_molecule": 2.0, "mean_Å": 1.8}}, "share_of_the_face_hidden_from_above": 0.25, "widest_opening_from_above_Å": 8.6, "face's_protons_left_in_the_cell": {"O–H": 1}, "energy_of_adding_the_first_eV": {"r²SCAN+rVV10": 0.0, "rev-vdW-DF2": 0.04, "optB88-vdW": -0.14, "HSE06-D3(BJ)": -0.03, "ωB97M-V": -0.12, "spread": "0.18 eV"}, "notes_on_the_results": {"doubts": ["By r²SCAN+rVV10 this form wouldn't be taken up in 100 s at 100 Pa and then stay for a second, between 100 and 300 °C, so the layer may not form.", "The layer that we call full hides 25% of the face, not counting the face's own groups, and has an opening 8.6 Å wide. Molecules in another form might fill that."]}}}, "precursor_on_a_full_layer": {"Cu(111)": {"cell": "1.48 nm², with 164 atoms in the slab and its layer, 2×2 k-points and a cutoff of 540 eV", "not_searched": ["The clean face's reaction Ru(EtCp)(dmpd) → Ru(EtCp)* + dmpd* wasn't searched here.", "The products of scission of its Ru–EtCp bond didn't keep their bonds as DFT relaxed them.", "The products of an attack at the O that anchors the inhibitor, with a ligand going to the face's Cu didn't keep their bonds as DFT relaxed them."], "whole_molecule": {"shortest_distances_Å": {"its H to an inhibitor's H": 2.22}, "height_of_its_Ru_above_the_undisturbed_layer's_highest_heavy_atom_Å": 3.0, "bader_charge_of_the_bound_molecule_e": 0.01, "binding_energy_eV": {"r²SCAN+rVV10": -0.72, "rev-vdW-DF2": -0.56, "optB88-vdW": -0.81, "spread": "0.25 eV (35%)"}, "vibrations": "estimated", "desorption": {"log10_prefactor_per_second_at_250_C": 18.9, "log10_rate_constant_per_second": {"r²SCAN+rVV10": [11.6, 13.0, "at once"], "rev-vdW-DF2": ["at once", "at once", "at once"], "optB88-vdW": [10.6, 12.2, "at once"]}}}, "fastest_reaction_by_r²SCAN+rVV10_at_250_C": {"equation": "Ru(EtCp)(dmpd) → C₁₄H₁₉Ru* + H*, by C–H scission", "doubts": ["Some of these results are doubtful; see the notes after them."], "sort": "scission of one of its C–H bonds", "lengths_at_its_top_Å": {"C–H, parting": 1.76}, "barrier_eV": {"r²SCAN+rVV10": 2.22, "rev-vdW-DF2": 2.41, "optB88-vdW": 2.35, "spread": "0.19 eV (9%)"}, "top_eV": {"r²SCAN+rVV10": 1.5, "rev-vdW-DF2": 1.84, "optB88-vdW": 1.54, "spread": "0.34 eV (23%)"}, "reaction_energy_eV": {"r²SCAN+rVV10": 0.62, "rev-vdW-DF2": 1.1, "optB88-vdW": 0.78, "spread": "0.48 eV (77%)"}, "vibrations": "estimated", "log10_prefactor_per_second_at_250_C": 12.5, "notes_on_the_results": {"doubts": ["By r²SCAN+rVV10 at 250 °C its H could return within a second, so its rate holds only if that H is carried off.", "Its saddle wasn't followed down to the reactants and the products.", "The search moved inhibitors by up to 3.6 Å across the face, and the energies include that. No barrier to those moves was calculated, so the layer may block more than this shows."]}}, "log10_rate_of_the_fastest_reaction_per_site_per_second": {"r²SCAN+rVV10": [-19.4, -16.2, -14.0], "rev-vdW-DF2": [-23.5, -19.5, -16.8], "optB88-vdW": [-19.9, -16.6, -14.3], "spread": [4.1, 3.3, 2.8]}}, "SiOCH": "It wasn't calculated, since this layer isn't shown to stay at any of these temperatures, by any of the methods."}, "precursor_on_a_layer_with_one_molecule_missing": {"Cu(111)": {"cell": "1.48 nm², with 150 atoms in the slab and its layer, 2×2 k-points and a cutoff of 540 eV", "not_searched": ["The clean face's reaction Ru(EtCp)(dmpd) → Ru(EtCp)* + dmpd* wasn't searched here.", "The products of scission of its Ru–EtCp bond didn't keep their bonds as DFT relaxed them.", "The products of an attack at the O that anchors the inhibitor, with a ligand going to the face's Cu didn't keep their bonds as DFT relaxed them."], "whole_molecule": {"shortest_distances_Å": {"its H to the face's Cu": 2.44}, "height_of_its_Ru_above_the_undisturbed_layer's_highest_heavy_atom_Å": 1.2, "bader_charge_of_the_bound_molecule_e": -0.03, "binding_energy_eV": {"r²SCAN+rVV10": -1.15, "rev-vdW-DF2": -0.93, "optB88-vdW": -1.31, "spread": "0.38 eV (33%)"}, "vibrations": "estimated", "desorption": {"log10_prefactor_per_second_at_250_C": 18.9, "log10_rate_constant_per_second": {"r²SCAN+rVV10": [6.5, 8.9, 10.5], "rev-vdW-DF2": [9.1, 11.0, 12.3], "optB88-vdW": [4.7, 7.4, 9.2], "spread": [4.4, 3.6, 3.1]}}}, "fastest_reaction_by_r²SCAN+rVV10_at_250_C": {"equation": "Ru(EtCp)(dmpd) → C₁₄H₁₉Ru* + H*, by C–H scission", "doubts": ["Some of these results are doubtful; see the notes after them."], "sort": "scission of one of its C–H bonds", "lengths_at_its_top_Å": {"C–H, parting": 1.6}, "barrier_eV": {"r²SCAN+rVV10": 1.54, "rev-vdW-DF2": 1.71, "optB88-vdW": 1.79, "spread": "0.25 eV (16%)"}, "top_eV": {"r²SCAN+rVV10": 0.39, "rev-vdW-DF2": 0.78, "optB88-vdW": 0.48, "spread": "0.39 eV (100%)"}, "reaction_energy_eV": {"r²SCAN+rVV10": -0.57, "rev-vdW-DF2": -0.01, "optB88-vdW": -0.33, "spread": "0.56 eV (98%)"}, "vibrations": "estimated", "log10_prefactor_per_second_at_250_C": 12.9, "notes_on_the_results": {"doubts": ["By r²SCAN+rVV10 at 250 °C its H could return within a second, so its rate holds only if that H is carried off.", "The search moved inhibitors by up to 4.1 Å across the face, and the energies include that. No barrier to those moves was calculated, so the layer may block more than this shows."]}}, "log10_rate_of_the_fastest_reaction_per_site_per_second": {"r²SCAN+rVV10": [-5.7, -5.1, -4.6], "rev-vdW-DF2": [-10.4, -8.8, -7.7], "optB88-vdW": [-7.0, -6.0, -5.3], "spread": [4.7, 3.7, 3.1]}}, "SiOCH": "It wasn't calculated, since this layer isn't shown to stay at any of these temperatures, by any of the methods."}, "comparison": {"about": "These are calculated steps on ideal slabs, and no forecast of whether or where a film grows, even where the methods agree. A rule that we built on such steps called 22 of 50 published cases of selective deposition rightly (44%), where always saying “no selectivity” gets 25. What follows comes from the same states as the rates above. The precursor's uptake is how often an empty site gains it for at least a second. Where the bound molecule stays that long, every collision is assumed to count, less any that a calculated saddle before that state turns back. Otherwise it's the collisions times the chance of its likeliest reaction that leaves its central atom there. It has a range where a product can fall back or carry that atom off, or where the whole molecule, if it ignored its neighbours, would fill most sites but leaves within a second, as the further step that uses that state up takes a second or no time. Where r²SCAN+rVV10 has a by-product leave within that second, its calculated exit is the further step, and gives no range. By our own criterion the inhibitor stays where a lone molecule takes the layer's form within 100 s at 100 Pa, and then can't return to the gas within a second. A form that loses an H to a metal, or an acidic one to a bare metallic nitride's N or a metal's adsorbed O (whose hop to the metal is assumed), stays instead unless it's over 0.2 eV uphill in free energy, with that H adsorbed or gone as H₂ at 0.1 Pa, and always where we lack the H's energy. The layer is then taken to be complete, unless heat removes one of its molecules, or takes one over the top of a scission on a metal (other than a β hydrogen's), within a second, which may only thin it, and the precursor then has no rate. Nor has it where a form that wouldn't last crosses such a top, or loses one of two fragments other than H, sooner than it returns to the gas. Otherwise, where no form stays the surface is taken to be clean, though a few molecules may still break there, and where only another form does, whose layer wasn't calculated, the precursor has no rate. A layer is full by our own cut-off on what a further molecule gains, and a missing molecule's site is as it was before the inhibitor came. Further bonds, cross-links and reactions of a molecule's leftover ligands are left out, and only a few sorts of loss were searched. A form that has given off a by-product is assumed not to return, though on a hydroxylated oxide it might, by taking a neighbouring OH's proton.", "the_inhibitor's_fate": {"Cu(111)": {"note": "These leave out its decomposition, which has no calculated rate.", "r²SCAN+rVV10": ["stays unless it decomposes", "stays unless it decomposes", "stays unless it decomposes"], "rev-vdW-DF2": ["doesn't stay", "doesn't stay", "doesn't stay"], "optB88-vdW": ["reacts too slowly to stay", "stays only if its by-product can't return", "doesn't stay"]}, "SiOCH": {"r²SCAN+rVV10": ["reacts too slowly to stay", "reacts too slowly to stay", "reacts too slowly to stay"], "rev-vdW-DF2": ["reacts too slowly to stay", "reacts too slowly to stay", "reacts too slowly to stay"], "optB88-vdW": ["reacts too slowly to stay", "reacts too slowly to stay", "reacts too slowly to stay"], "HSE06-D3(BJ)": ["reacts too slowly to stay", "reacts too slowly to stay", "reacts too slowly to stay"], "ωB97M-V": ["reacts too slowly to stay", "reacts too slowly to stay", "reacts too slowly to stay"]}}, "log10_of_the_precursor's_uptake_on_Cu(111)_over_that_on_SiOCH": {"without the inhibitor": {"r²SCAN+rVV10": ["8.6 to 10.1", 7.9, 6.2], "rev-vdW-DF2": ["4.3 to 5.8", 3.9, 3.1], "optB88-vdW": ["1.7 to 3.2", 2.1, 1.4], "spread": [6.9, 5.8, 4.8]}}, "at_250_C": {"the inhibitor": "By r²SCAN+rVV10, on Cu(111) the inhibitor stays unless it decomposes, and on SiOCH it reacts too slowly to stay. On Cu(111) the layer's form lasts only if the H that it loses is carried off. On Cu(111) H₂ removes a better-held molecule of the layer in about 10^1 s (C₅H₇O₂* + H₂ → Hacac + H*, +0.6 eV). What that leaves can differ from the calculated gap. On Cu(111) no rate is given for the layer's loss by heat. On SiOCH the inhibitor would react in about 10^4.7 s, so a longer dose or a slightly lower barrier would leave some of it. On SiOCH the inhibitor's own barrier is rough, as its top is no saddle. By rev-vdW-DF2, on Cu(111) it doesn't stay.", "without the inhibitor": "By r²SCAN+rVV10, on Cu(111) the precursor is taken up by reacting (Ru(EtCp)(dmpd) → C₁₄H₁₉Ru* + H*, by C–H scission), at about 10^1 s⁻¹. On Cu(111) that holds only if the H that it loses doesn't return. On SiOCH the precursor is taken up by reacting (O–H* + Ru(EtCp)(dmpd) → O–Ru(EtCp)* + Hdmpd), at about 10^-7 s⁻¹. On SiOCH that reaction may have an easier way than the one that is given, so the rate may be too low. Its calculated uptake is at least tenfold faster on Cu(111) by all 3 methods."}}, "run_times": {"about": "Measured hours of all the calculations that this pair draws on, most of which other records share. A card is a GPU.", "programs": ["dft", "dft", "PET-MAD-S 1.6.0", "dft-python", "simple-dftd3 1.7"], "r²SCAN+rVV10": {"core_hours": 2465.12, "card_hours": 0.28}, "rev-vdW-DF2": {"core_hours": 149.46}, "optB88-vdW": {"core_hours": 207.01}, "HSE06-D3(BJ)": {"core_hours": 5.94, "card_hours": 0.1}, "ωB97M-V": {"core_hours": 22.35, "card_hours": 0.24}, "searches, and other runs": {"core_hours": 667.91, "card_hours": 0.27}}}